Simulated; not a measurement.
{"fragment": "CHC(O)O", "formula": "C2HO2", "face": "Ru(10-11)", "about": "Part of a network of reactions for the thermal atomic layer deposition of Ru on itself. The slab was cut from the crystal at rev-vdW-DF2's lattice (a = 2.711, c = 4.276 Å), and is 6.5 Å thick, with its lowest 50% of atoms held. In rev-vdW-DF2 its surface energy is 10% above that of the lowest face that was tried, (0001). In rev-vdW-DF2's tests of this slab with Cl, CO and an adatom, a finer k-mesh than the energies' moved an energy of adsorption by up to 0.02 eV (1.0%), a wider cell (where the site was the same) by 0.008 eV (0.4%), and more held layers by 0.09 eV (4.8%), where the percentages are of those energies' mean size.", "method": "Plane-wave PAW DFT. rev-vdW-DF2 made the structures and vibrations, from starts that learned potentials proposed, and r²SCAN+rVV10, optB88-vdW and RPBE are single points on those structures. optB88-vdW is close kin to rev-vdW-DF2, so their agreement shows little, and RPBE has no dispersion, so it binds large fragments too weakly. A star marks what is adsorbed. Each fragment is alone in its cell on a clean face, where a film that grows is crowded and rough. Energies are electronic, with no zero-point energy unless they say so. The slab is Ru56, with its lowest 28 atoms held, in a cell of 0.93 nm² by 22.5 Å, with a dipole correction. Its k-mesh is 2×2 shifted for structures and 3×3 for energies, which are extrapolated from a Gaussian smearing of 0.2 eV. Each energy had a search for lower electronic states. rev-vdW-DF2's also tested for a magnet, and the other methods have spin only where it found one. Free molecules and solids were relaxed in rev-vdW-DF2 too, in cells and meshes of their own, and each method has one cutoff for them and the slab. Atoms count as bonded within 1.22 times the sum of their covalent radii plus 0.1 Å, and hollows of different stacking aren't told apart. Wavenumbers are with the slab held still, so by the reduced mass the stretch of a bond to one of its atoms is too low, by up to about half where that atom is much the lighter.", "search": "The learned potential PET-MAD relaxed 112 starts, which were made by docking it at random sites. It then tried 64 changes to the lowest. Another learned potential relaxed 144 more starts. DFT relaxed 5 of the proposed structures.", "known_errors": ["Against 9 binding energies of H, O and small molecules on Ru, Rh and Ir, derived from measurements, the mean absolute error was 0.33 eV (29% of the mean size) in rev-vdW-DF2, 0.49 (43%) in r²SCAN+rVV10, 0.33 (29%) in optB88-vdW and 0.29 (25%) in RPBE. In rev-vdW-DF2, all of them were too strong. RPBE's error is mostly that of NH₃ and two alkanes, which it binds too weakly or not at all. In rev-vdW-DF2, 7 differences between them of over 0.2 eV (0.61 on average) were 25% off, and 100% had the right sign. So rev-vdW-DF2 missed our pass mark (0.2 eV and 25%, with differences under 50% off and 85% right in sign). Trends between faces are barely tested. No measured case had a halogen, a precursor or a large ligand, or was on Mo or a compound.", "A random 75 early fragments were searched again, about three times as hard and from another seed. In rev-vdW-DF2 that found a state over 0.1 eV lower (3% of a mean formation energy) in 6 of them, by at most 0.8 eV. The larger ones among them had had about 50 to 65 starts on PET-MAD, where later ones have 112."], "formation_energy_eV": {"reaction": "2 CH4(g) + 2 H2O(g) → CHC(O)O* + 5.5 H2(g)", "rev-vdW-DF2": 2.08, "r²SCAN+rVV10": 2.32, "optB88-vdW": 1.97, "RPBE": 3.26, "range": "1.29 eV, 54% of their mean size (0.35 eV without RPBE)", "signs": "agree"}, "in_rev-vdW-DF2": {"bonded": "C to 2 Ru; O to 2 Ru", "bonds_to_the_slab_Å": {"C1–Ru(s)": [2.08, 2.08], "O4–Ru(s)": [2.07, 2.08]}, "own_bonds_Å": {"C1–H2": 1.1, "C1–C3": 1.47, "C3–O4": 1.42, "C3–O5": 1.21}, "bader_charge_e": -0.95, "bader_charges_e": {"C1": -0.36, "H2": 0.06, "C3": 1.4, "O4": -0.97, "O5": -1.08}, "work_function_eV": {"clean": 5.2, "with_it": 5.92}, "d_band_centre_of_the_bonded_atoms_when_clean_eV": -1.38, "largest_move_of_a_slab_atom_Å": 0.11, "wavenumbers_cm-1": "51 131 276 292 327 346 580 656 682 742 752 1023 1124 1704 2975", "poses_and_their_eV_above_it_on_the_structures_mesh": [["C to 2 Ru; O to 2 Ru", 0.0], ["C to 2 Ru; C to 1 Ru; O to 2 Ru; O to 1 Ru", 0.06], ["C to 3 Ru; O to 2 Ru", 0.11], ["C to 2 Ru; O to 2 Ru", 0.22], ["C to 2 Ru (×2); O to 1 Ru (×2)", 0.22]], "structure_Å": "C1 0.00 0.00 1.51; H2 0.08 -0.85 2.20; C3 0.14 1.27 2.25; O4 -0.02 2.44 1.48; O5 0.38 1.39 3.43; Ru(s) 1.14 -0.18 -0.22; Ru(s) -1.52 -0.21 0.11; Ru(s) 1.16 2.54 -0.24; Ru(s) -1.55 2.56 0.09"}, "run_times": ["a search for a fragment's poses with the learned potential PET-MAD (61 atoms): 316 s on 16 vCPUs (AMD EPYC).", "relaxations with a learned potential, and not DFT (61 atoms): 18 s on one shared H100.", "rev-vdW-DF2 relaxation of a slab, 6 runs (56 to 61 atoms): 27 to 228 s each on 16 vCPUs (AMD EPYC, Intel Xeon).", "rev-vdW-DF2 single point on a slab, with a search for lower electronic states, 4 runs (56 to 61 atoms): 19 to 385 s each on 16 vCPUs (AMD EPYC, Intel Xeon).", "r²SCAN+rVV10 single point on a slab, with a search for lower electronic states, 2 runs (56 to 61 atoms): 134 to 420 s each on 16 vCPUs (AMD EPYC, Intel Xeon).", "optB88-vdW single point on a slab, with a search for lower electronic states, 2 runs (56 to 61 atoms): 34 to 45 s each on 16 vCPUs (AMD EPYC).", "RPBE single point on a slab, with a search for lower electronic states, 2 runs (56 to 61 atoms): 65 to 67 s each on 16 vCPUs (Intel Xeon).", "rev-vdW-DF2 force constants of an adsorbate by finite differences in the DFT code (61 atoms): 806 s on 16 vCPUs (Intel Xeon)."]}